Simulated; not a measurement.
{"formula": "AgTi2S4", "space_group": "Fd-3m", "property": "electric field gradients and quadrupole couplings", "method": {"name": "r²SCAN", "program": "dft", "known_error": "In our tests on 74 crystals, none a known magnet or with a U, 83 quadrupole couplings lay typically 10% from the measured ones, but small ones can be far off, and in four salts with nearly degenerate d orbitals Fe's Mössbauer splittings were mostly 1.6 to 3 times too large."}, "notes": ["The gradients are for atoms at rest. Vzz is the tensor's principal value of largest size. A coupling is the size of eQVzz/h, for the isotope's tabulated quadrupole moment Q (Stone, IAEA, INDC(NDS)-0833, 2021).", "The gradients are those of the magnetic state, whose order, uneven filling of the orbitals or slight distortion can give a site a gradient or an asymmetry that the structure's symmetry forbids. Where it makes a site's atoms differ, the largest is given. An NQR line leaves out the hyperfine field of that order, which would split it.", "The remaining notes are on the crystal's structure and ground state.", "Without a U, r²SCAN can turn an insulating sulfide or selenide with moments into a metal, as r²SCAN did GaV₄S₈ in our tests, though most such metals had no gap in HSE06 either."], "caution": "Some of these results are doubtful; see the notes after them.", "structure": {"origin_choice": 2, "cell": {"a": 10.309}, "sites": [["Ag", "8a", 0.125, 0.125, 0.125], ["Ti", "16d", 0.5, 0.5, 0.5], ["S", "32e", 0.2615, 0.2615, 0.2615]], "relaxed_in": "r²SCAN", "starting_structure": "a calculated one, made by putting other elements into a structure from the Materials Project or the Crystallography Open Database and relaxing it with the learned potential PET-OMat"}, "values": {"sites": {"Ag": {"Vzz_1e21_V_per_m2": 0.0}, "Ti": {"Vzz_1e21_V_per_m2": 1.11, "asymmetry": 0.0, "Vzz_axis": "along ⟨111⟩", "isotope": "49Ti", "quadrupole_coupling_size_MHz": 6.64, "highest_NQR_line_MHz": 1.42}, "S": {"Vzz_1e21_V_per_m2": 1.78, "asymmetry": 0.0, "isotope": "33S", "quadrupole_coupling_size_MHz": 2.98, "highest_NQR_line_MHz": 1.49}}}, "ground_state": {"method": "r²SCAN", "program": "dft", "energy_above_hull_meV_per_atom": 23, "magnetic_order": "ferromagnetic"}, "notes_on_the_results": {"notes": ["Among the atoms of Ti, Vzz lies along 4 different directions.", "At S, a coarser mesh of k-points may change the gradient by up to a quarter, or by 0.04 × 10²¹ V/m² where it is small.", "The remaining notes are on the crystal's structure and ground state.", "DFT often gives a metal weak moments that the real one lacks, so this one's may not be real."]}, "run_times": {"this_property": ["r²SCAN single point with electric field gradients (14 atoms, 9×9×9 k-mesh, spin-polarised): 16 s on 16 vCPUs (AMD EPYC).", "r²SCAN single point with electric field gradients (14 atoms, 7×7×7 k-mesh, spin-polarised): 35 s on 4 vCPUs (AMD EPYC).", "Together these used 6.6 vCPU-minutes."]}}